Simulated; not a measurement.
{"formula": "Ba12SrCa3Ru8O36", "space_group": "P-3m1", "property": "refractive index and optical absorption", "method": {"name": "r²SCAN by independent particles, moved to HSE06's gap, without excitons, local fields, phonons or spin–orbit coupling", "program": "dft", "known_error": "We have no test on magnets, and in our tests on 54 other crystals with direct gaps over 1.2 eV, it missed the refractive index measured below the gap by 3% on average."}, "notes": ["In a magnet one shift for all transitions is crude, and those within an ion's own shell, which colour many such crystals, are missing.", "The onsets share the error of HSE06's gap. In our one test on a magnet of a 4d or 5d metal HSE06's gap was about 2 eV wider than the measured one, and in 44 magnetic insulators of 3d metals it missed by 0.7 eV on average.", "The remaining notes are on the crystal's structure and ground state.", "r²SCAN can choose the wrong magnetic order, or give one to a crystal that really has none."], "caution": "The crystal's structure or ground state is in some doubt; see the notes after the results.", "values": {"refractive_index_at_long_wavelengths": 2.23, "electronic_permittivity": 4.97, "refractive_index_at_589_nm": 2.38, "refractive_index_at_589_nm_by_polarisation": {"across c": 2.3, "along c": 2.53}, "birefringence_at_long_wavelengths": 0.122, "birefringence_at_589_nm": 0.224, "abbe_number": null, "onset_of_direct_absorption_at_1_per_μm_eV": 2.78, "onset_above_band_gap_eV": 0.1, "onset_of_direct_absorption_at_10_per_μm_eV": 2.99, "direct_absorption_at_589_nm_per_μm": 0, "efficiency_of_an_ideal_solar_cell_0.5_μm_thick_by_direct_absorption_percent": 7.3}, "structure": {"cell": {"a": 5.91, "c": 29.645}, "sites": [["Ba", "2c", 0, 0, 0.1307], ["Ba", "2c", 0, 0, 0.377], ["Ba", "2d", "1/3", "2/3", 0.0614], ["Ba", "2d", "1/3", "2/3", 0.2078], ["Ba", "2d", "1/3", "2/3", 0.5469], ["Ba", "2d", "1/3", "2/3", 0.6992], ["Sr", "1a", 0, 0, 0], ["Ca", "1b", 0, 0, 0.5], ["Ca", "2c", 0, 0, 0.2539], ["Ru", "2d", "1/3", "2/3", 0.332], ["Ru", "2d", "1/3", "2/3", 0.422], ["Ru", "2d", "1/3", "2/3", 0.824], ["Ru", "2d", "1/3", "2/3", 0.9147], ["O", "6i", 0.178, 0.822, 0.2981], ["O", "6i", 0.178, 0.822, 0.4559], ["O", "6i", 0.1782, 0.8218, 0.79], ["O", "6i", 0.1771, 0.8229, 0.9473], ["O", "6i", 0.4845, 0.5155, 0.377], ["O", "6i", 0.4853, 0.5147, 0.8688]], "relaxed_in": "r²SCAN", "starting_structure": "a calculated one from the Materials Project"}, "ground_state": {"method": "r²SCAN", "program": "dft", "energy_above_hull_meV_per_atom": 0, "magnetic_order": "antiferromagnetic"}, "notes_on_the_results": {"notes": ["Every transition is moved up by 1.30 eV, which makes the least direct gap 2.68 eV, as in HSE06. That is also its band gap. The calculated cell is nearly 2 copies of a smaller one, whose bands it folds together, so the least direct gap here may be an indirect gap of that smaller cell.", "The transition across r²SCAN's least direct gap, at M in this cell's folded zone, is forbidden or nearly so: its Kane energy 2|p|²/m is under 0.01 eV. The first transition at that point whose mean Kane energy is 1 eV or more lies 1.90 eV higher.", "The polarisations' onsets lie close together: their spread, from where one reaches 1 per μm to where all do, is 0.07 eV.", "Up to 10 eV, the mean ε₂, smoothed by 0.1 eV, has 6 peaks, of which the lowest in energy and the most prominent are 5.3 at 3.2 eV, 4.0 at 4.5 eV, 6.5 at 7.0 eV and 7.3 at 8.8 eV.", "The mean index rises by 0.1884 from 656 to 486 nm, for an Abbe number of 7.3, which doesn't count, since the crystal absorbs at or near those wavelengths.", "Sunlight (AM1.5G) offers 4.2 mA/cm² above the band gap of 2.68 eV, of which a film 500 nm thick on a mirror, with no reflection at its front, absorbs 3.3. With only the radiative loss of a perfect absorber with that gap, a film's efficiency would be 7.3%.", "The remaining notes are on the crystal's structure and ground state.", "Without a U, the gap in r²SCAN of a compound with moments on an open d shell can be several times too narrow.", "The ground state leaves out spin–orbit coupling, which is strong on Ru, and can change or remove the moments, and with them the order and any gap."]}, "run_times": {"this_property": ["HSE06 single point with band energies (60 atoms, 9 k-points, bands at 1 k-point, spin-polarised): 65 s on 32 vCPUs (AMD EPYC).", "r²SCAN single point with independent-particle optics (60 atoms, 96 k-points, 559 bands, k·p interpolation between the k-points, spin-polarised): 4.8 min on 16 vCPUs (AMD EPYC).", "r²SCAN single point with independent-particle optics (60 atoms, 96 k-points, 1 k-point for the optics, 197 empty bands, spin-polarised): 9.2 min on 16 vCPUs (Intel Xeon).", "Together these used 4.3 vCPU-hours."]}}